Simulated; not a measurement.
{"material": "amorphous Si₃₅Al₃₁B₂₀P₁₄ oxide", "nominal_atomic_percent": {"Al": 11.01, "B": 7.1, "O": 64.48, "P": 4.97, "Si": 12.43}, "how_its_cells_were_made": "The learned potential PET-MAD-S 1.6 cooled 6 melts of about 101 atoms (starting temperature 3900 to 4400 K) at 110 to 120 K/ps, with its pressure corrected to DFT's, to 45% of their starting temperature, and then to 300 K in a few ps. VASP, in r²SCAN+rVV10 without spin, then relaxed each glass's atoms and volume at 0 K. Springs kept the hot anions from pairing. So fast a quench leaves more disorder than a real glass has, and the composition may really crystallise or unmix.", "cell": "Number 3 of 6. One cell's values scatter about the glass's.", "atoms_in_the_cell": {"Al": 10, "B": 7, "O": 64, "P": 5, "Si": 13}, "structure": {"method": "A learned potential's quench, last relaxed in r²SCAN+rVV10 by our DFT code.", "cubic_cell_side_angstrom": 11.064, "positions_angstrom": {"Al": [[6.26, 2.55, 9.14], [6.81, 8.44, 4.14], [2.64, 3.31, 0.44], [0.88, 2.88, 7.3], [8.37, 8.55, 10.73], [9.74, 5.98, 9.36], [1.64, 10.29, 6.42], [3.59, 7.5, 8.51], [9.28, 1.75, 10.04], [2.77, 8.24, 0.68]], "B": [[0.16, 9.08, 4.66], [2.53, 1.56, 9.28], [4.18, 5.65, 1.12], [0.08, 2.4, 4.38], [3.54, 0.48, 3.4], [10.54, 0.25, 5.1], [5.05, 5.05, 8.81]], "O": [[9.35, 5.75, 4.35], [10.4, 8.02, 4.44], [5.52, 6.1, 1.68], [7.36, 7.04, 3.14], [9.92, 4.31, 2.07], [6.04, 1.01, 9.98], [1.69, 9.64, 8.0], [6.24, 10.87, 1.11], [10.99, 0.01, 6.48], [2.35, 6.83, 7.48], [0.37, 6.19, 6.06], [5.74, 8.06, 5.41], [1.32, 9.01, 5.32], [7.33, 9.88, 10.18], [5.93, 10.52, 6.38], [8.05, 3.37, 6.4], [10.18, 2.91, 10.86], [10.69, 3.7, 4.51], [4.89, 4.78, 7.37], [0.71, 2.03, 3.19], [8.42, 0.26, 6.68], [2.88, 0.33, 6.06], [3.98, 4.36, 0.99], [10.7, 10.31, 4.24], [1.19, 4.25, 0.6], [9.87, 0.51, 8.98], [3.59, 1.71, 4.03], [1.68, 1.66, 8.24], [1.44, 4.52, 7.56], [8.76, 7.52, 9.29], [8.2, 0.95, 0.14], [8.84, 4.98, 8.31], [8.05, 2.58, 8.94], [4.43, 8.72, 7.65], [7.26, 7.57, 0.64], [4.54, 6.23, 9.21], [7.66, 9.89, 4.51], [2.35, 11.01, 3.02], [5.78, 3.64, 5.31], [1.29, 2.36, 5.58], [4.72, 10.88, 3.17], [2.87, 0.14, 9.64], [0.75, 10.02, 10.23], [8.05, 3.59, 3.77], [10.28, 2.84, 7.64], [2.79, 8.6, 9.87], [5.71, 4.14, 9.53], [3.36, 6.68, 0.9], [9.73, 9.15, 0.5], [7.0, 1.4, 4.86], [5.83, 8.63, 2.48], [3.11, 2.57, 9.93], [10.13, 1.48, 4.82], [1.2, 8.6, 1.25], [9.66, 9.29, 7.72], [0.15, 6.47, 8.54], [10.04, 5.56, 10.95], [2.36, 1.77, 1.22], [3.58, 3.0, 6.27], [9.0, 7.12, 6.53], [5.63, 2.36, 7.49], [0.25, 0.05, 1.45], [7.06, 8.52, 7.62], [3.92, 9.51, 0.95]], "P": [[1.09, 5.99, 7.44], [2.04, 9.94, 9.43], [5.01, 3.44, 6.63], [6.97, 0.15, 10.84], [6.51, 7.22, 1.89]], "Si": [[5.72, 8.94, 6.76], [1.37, 0.99, 2.18], [10.06, 6.74, 5.35], [7.3, 2.96, 5.04], [7.25, 11.04, 5.58], [8.84, 3.49, 7.78], [10.65, 4.24, 0.6], [5.07, 10.02, 1.86], [8.58, 8.11, 7.73], [2.83, 1.79, 5.44], [0.16, 9.68, 0.71], [9.52, 4.32, 3.61], [9.7, 10.9, 7.57]]}}, "density": {"method": "The volume that VASP's r²SCAN+rVV10 gave after the learned potential's quench.", "known_error": "It was 4% from the measured density (root mean square) in 45 oxide glasses and dense films.", "g_per_cm3": 2.32}, "thermal_conductivity": {"method": "Calculated by the harmonic theory of Allen and Feldman, in r²SCAN+rVV10 without spin, by our plane-wave PAW DFT code. That relaxed the cell's atoms again at its volume, to 0.003 eV/Å, and found its force constants by perturbation theory, at 500 eV and Γ. They were interpolated to 4×4×4 wavevectors, with the long-ranged forces of the Born charges. A mode's diffusivity sums its couplings to the others by the heat flux, and we gave that sum's delta function a Gaussian's standard deviation of 1.6 meV, which is four spacings of the lower half of the modes. The modes have Bose–Einstein statistics, and the structure is frozen at every temperature. Anharmonicity, the long free paths of sound waves, any electrons' heat and a film's interfaces are left out.", "known_error": "It usually reads low, and it failed its check on films. For about 55 bulk oxide glasses at room temperature, it gave a median 0.8 of the measured value, and 0.65 to 1.1 for eight in ten. About a quarter of those were measured as diffusivities, which we multiplied by our own heat capacities. For 19 oxide and nitride films the median was 0.8 too, but that range was 0.5 to 1.6, and it predicted the changes between one laboratory's films no better than assuming none. In–Zn and In–Ga–Zn oxides read 0.45 to 0.75, and no oxide of Hf or Zr could be checked. Other temperatures are nearly unchecked, and the cold values can be much lower still, as Si₃N₄'s was at 100 K.", "at_300_k_w_per_m_k": 0.778, "along_x_y_and_z_at_300_k_w_per_m_k": [0.728, 0.86, 0.745], "by_temperature_w_per_m_k": {"100 K": 0.391, "150 K": 0.537, "200 K": 0.642, "250 K": 0.719, "300 K": 0.778, "400 K": 0.86, "500 K": 0.913, "600 K": 0.948}}, "dielectric_response": {"method": "Perturbation theory in r²SCAN+rVV10 by our DFT code, on a shifted 2×2×2 mesh, with the ions' part from the harmonic modes at Γ. One soft mode can dominate that part in a cell.", "known_error": "These weren't themselves checked against measurements. In 356 oxide cells both constants were a median 2% above those of a method in VASP, whose static constant erred by about 25% against measured oxides. That one was 1.6 to 1.8 times too high for five of nine films with much La or Zr, and only 0.4 to 0.6 of the four highest measured constants, those of Nb₂O₅, SrTa₂O₆, LaLuO₃ and a bismuth borate.", "electronic_dielectric_constant": 2.24, "static_dielectric_constant": 4.36, "mean_born_charges_e": {"Al": 2.72, "B": 2.22, "O": -1.59, "P": 3.49, "Si": 3.19}}, "run_times": ["r²SCAN+rVV10 relaxation, perturbation theory with a field and Allen–Feldman sums in our DFT code (99 atoms): 374 s on 16 vCPUs (AMD EPYC)."]}